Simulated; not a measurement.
{"formula": "Zr5TaFe4", "space_group": "P4/mmm", "property": "magnetic ground state among collinear orders", "method": {"name": "r²SCAN", "program": "dft", "known_error": "On metals of V to Ni other than oxides and halides in our tests, it told rightly whether a magnet has a net moment or is an antiferromagnet in 82 of 96, made strong magnets' net moments 14% too large on average, and gave moments to 13 of 22 that have no magnetic order. Its competing phases and elements may have used any of our builds. Put on one zero, their energies agreed within 0.13 meV per atom in nine of ten, but about one magnetic run in fifty ended in another state."}, "notes": ["The moments are spins alone, and a site's is that within a sphere whose radius is about 0.4 of its atom's shortest bond.", "A label such as Zr3 counts that element's sites, in the structure's order.", "The values with spin–orbit coupling rest on a further run, with no atom moved and the spins started along c. All the others leave it out.", "r²SCAN puts the magnetic metals Cr, Fe and Co too low in energy beside many of their compounds, so one that has been made can seem unstable, most of all where that element is among its competing phases.", "Plain r²SCAN's moments in the antiferromagnetic metals that we tested were about right where the measured ones are large, but 1 to 2 μB too high where those are about 2 μB or less. Plain r²SCAN also gives moments, small or large, to many metals that have no magnetic order."], "caution": "Some of these results are doubtful; see the notes after them.", "values": {"magnetic_order": "antiferromagnetic", "kind_of_order_is_decided_in_this_method": true, "net_moment_μB_per_formula_unit": 0.0, "site_moments_μB": {"Zr3": [0.24, -0.24], "Ta": [0.06, -0.06], "Fe1": [1.54, -1.54], "Fe2": [1.62, -1.62]}, "with_spin_orbit": {"sizes_of_spin_moments_μB": {"Zr": {"from": 0.0, "to": 0.23}, "Fe": 1.57}}, "without_it_on_the_same_k_points": {"sizes_of_spin_moments_μB": {"Zr": {"from": 0.0, "to": 0.24}, "Fe": 1.57}}, "list_of_orders": [{"order": "the ground state's order (spins opposed in all of the Fe1–Fe1 pairs at 3.16 Å, all of the Fe1–Fe2 pairs at 3.16 Å and none of the Fe2–Fe2 pairs at 7.10 Å)", "energy_meV_per_magnetic_atom": -38}, {"order": "spins opposed in all of the Fe1–Fe1 pairs at 3.16 Å, all of the Fe1–Fe2 pairs at 3.16 Å and all of the Fe2–Fe2 pairs at 7.10 Å", "energy_meV_per_magnetic_atom": -32}, {"order": "spins opposed in none of the Fe1–Fe1 pairs at 3.16 Å, all of the Fe1–Fe2 pairs at 3.16 Å and none of the Fe2–Fe2 pairs at 7.10 Å", "energy_meV_per_magnetic_atom": -25}, {"order": "parallel spins on Fe1 and Fe2 with Zr1 and Zr2 opposed", "energy_meV_per_magnetic_atom": 0}]}, "structure": {"cell": {"a": 3.209, "c": 16.589}, "sites": [["Zr", "1a", 0, 0, 0], ["Zr", "2g", 0, 0, 0.1898], ["Zr", "2g", 0, 0, 0.3799], ["Ta", "1d", 0.5, 0.5, 0.5], ["Fe", "2h", 0.5, 0.5, 0.0952], ["Fe", "2h", 0.5, 0.5, 0.2859]], "relaxed_in": "r²SCAN", "starting_structure": "a guess, made by putting other elements into a known structure and scaling its cell"}, "ground_state": {"method": "r²SCAN", "program": "dft", "energy_above_hull_meV_per_atom": 136}, "notes_on_the_results": {"notes": ["By their coarse meshes of k-points, the list's energies can be several meV off.", "Spins are opposed in all of the Fe1–Fe1 pairs at 3.16 Å and in all of the Fe1–Fe2 pairs at 3.16 Å.", "This is the lowest state found from 40 collinear starts. The list's distances and energies, per Fe, are from rougher runs with fewer k-points, on one structure close to the final one. With the two compared states relaxed and with the full k-points, this state lies 26 meV per Fe below the state whose large Fe spins are parallel. The list leaves out further states, from −1.3 up."]}}